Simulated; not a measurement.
{"formula": "Ti5Ge3", "space_group": "P6_3/mcm", "property": "barrier to an atom's migration", "of": {"atom": "Ti", "mechanism": "vacancy", "path": "the easiest"}, "method": {"name": "r²SCAN in a supercell, on paths from nudged elastic bands in the learned potential PET-MAD", "program": "The DFT code, with UPET 0.3.1 and ASE 3.30 for the paths"}, "notes": ["The barrier is the least energy, above the lowest form of one isolated vacancy, at which the hops that were found join into an endless path. The energy to make the vacancy, its binding to other defects, and zero-point motion are left out.", "The supercell has 48 atoms and repeats every 9.2 Å, with the crystal's lattice held. The vacancy is neutral, since the crystal is a metal.", "The potential's own figures and the size corrections come from structures that the learned potential PET-MAD relaxed and DFT didn't. The potential was trained on r²SCAN.", "Only hops between Ti's own sites were tried, though in an alloy a path through another element's may be lower.", "Each energy has its own size correction, for the strain between the defect and its periodic copies, which the potential finds in a cell of 288 atoms.", "An element's sites are numbered in the order in which the structure lists them.", "The search follows a limited number of forms and hops, and can miss a lower path.", "Fixed settings of the search for hops, unless a run says otherwise: BFGS relaxes the defect's forms to 0.015 eV/Å or for 150 steps, whichever comes first. Each hop is first relaxed halfway along, in up to 5 of the roomiest ways past the atoms in between. Only hops that may bear on a barrier, and a few more, get a band, by one of those ways. Another way gets one only if its middle lies below that band's top, so a lower way can be missed. A band starts with 5 to 9 images between its ends, and has springs of 1 eV/Å² and the improved tangent. FIRE moves it to 0.3 eV/Å or for 25 steps, and then, with its top image climbing and looser limits for the others, to 0.04 eV/Å or for 80 steps. A band that passes a resting place is split there. A top image that hasn't settled is then moved on its own, by BFGS. A hop is given up if its ends relax to other places, if over 0.12 eV/Å is left on its top image, or if an atom jumps over 2.2 Å between images. In a larger cell BFGS relaxes each form and saddle to 0.01 eV/Å or for 110 steps, with a saddle kept from moving along its band. Any band still running 120 minutes into the search is stopped, and so is any relaxation at 180 minutes.", "Fixed settings of DFT's correction of a hop: it takes up to 10 quasi-Newton steps, which start from the potential's force constants and move no atom over 0.2 Å. They end once the next is predicted to change the energy by under 0.02 eV, or 0.06 after the last that is allowed, and that change is added. A saddle whose first forces reach 0.15 eV/Å (rms) is also tested by a step off it, if any step is left."], "values": {"barrier_eV": 1.71, "path_crosses_the_crystal": "along c", "hops_calculated_in_DFT": [{"between": "Ti1 and Ti1", "length_Å": 2.6, "direction": "along c", "saddle_above_the_lowest_form_eV": 1.71}], "neighbours_of_the_moving_atom": {"at_the_limiting_saddle": "3 Ge at 2.47 Å and 3 Ti at 2.95 Å", "nearest_other_atom_there": "Ge at 3.39 Å", "nearest_Ge_there_had_they_not_moved": "2.33 Å", "nearest_Ge_when_it_is_on_its_lattice_site": "6 at 2.67 Å"}, "size_correction_in_the_barrier_eV": -0.01, "by_the_learned_potential_alone": {"barrier_eV": 1.35, "energies_along_the_limiting_hop_without_size_correction_eV": [0.0, 0.37, 1.07, 1.36, 1.16, 0.44, 0.01], "limiting_hop_bows_by_Å": 0.0}}, "structure": {"cell": {"a": 7.55, "c": 5.194}, "sites": [["Ti", "4d", "1/3", "2/3", 0], ["Ti", "6g", 0.251, 0, 0.25], ["Ge", "6g", 0.6109, 0, 0.25]], "relaxed_in": "r²SCAN", "starting_structure": "a measured one from the Crystallography Open Database"}, "ground_state": {"method": "r²SCAN", "program": "dft", "energy_above_hull_meV_per_atom": 0, "magnetic_order": "none"}, "notes_on_the_results": {"notes": ["As the potential relaxes it, without DFT, the vacancy is lowest at Ti1. It is 0.45 eV higher at Ti2.", "On the potential's vacancy and saddle, r²SCAN found forces of 0.11 eV/Å (rms). Relaxing them in r²SCAN moved atoms by up to 0.05 Å. That took 1 step for the vacancy and 1 step for the saddle.", "Of 6 candidate hops, the potential has a finished band for 4. With no correction for the cell's size, it has the limiting hop's top at 1.36 eV. The lowest hops that this calculation left to the potential are one from Ti2 to Ti2, of 3.28 Å along ⟨1 −1 0⟩, with its top at 2.30 eV; one from Ti2 to Ti2, of 3.21 Å along ⟨102⟩, at 2.34 eV; one from Ti1 to Ti2, of 3.16 Å, at 3.00 eV.", "No barrier is given for all three directions, since the lowest path that was found between Ti's own sites needs a hop of 3.16 Å, while Ge's lie 2.58 Å from them, so that a cycle of jumps through those, which isn't tried, may be lower.", "In the supercell the potential has 1.36 eV for the saddle that limits its own easiest path, and on the same structures, with no atom moved, a second potential, PET-OMat, has 1.68 eV."]}, "run_times": {"this_property": ["The learned potential PET-MAD, relaxations and nudged elastic bands for a vacancy's hops, then single points of the smaller cell in PET-OMat (47 atoms, at least 4 paths, minima and saddles relaxed again with 287 atoms): 1.7 min on 16 vCPUs (AMD EPYC).", "The learned potential PET-MAD, finite-difference Hessian to precondition DFT's steps, 2 runs (47 atoms): 28 to 32 s each on 4 vCPUs (Intel Xeon).", "r²SCAN single point, 4 runs (47 atoms, 108 k-points): 50 to 58 s each on 16 vCPUs (AMD EPYC), summing to 3.6 min.", "Together these used 89 vCPU-minutes."]}}